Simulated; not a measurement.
{"formula": "CeCoPH", "space_group": "P4/nmm", "property": "magnetic ground state among collinear orders", "method": {"name": "r²SCAN", "program": "dft", "known_error": "On compounds of Ce, Yb and the actinides in our tests, it told rightly whether a magnet has a net moment or is an antiferromagnet in 29 of 41, and gave moments to 30 of 43 that have no magnetic order. Its competing phases and elements may have used any of our builds. Put on one zero, their energies agreed within 0.13 meV per atom in nine of ten, but about one magnetic run in fifty ended in another state."}, "notes": ["The moments are spins alone, and a site's is that within a sphere whose radius is about 0.4 of its atom's shortest bond.", "Moments that are too large can reverse the polarisation's sign, as they do in iron.", "r²SCAN leaves the 4f electron of trivalent Ce at the Fermi level, which can make an insulator a metal. A partly filled 4f shell has several states in r²SCAN, and a calculation can end in one that is up to 0.1 eV per atom above the lowest.", "In our tests r²SCAN made most magnetic metals' net moments too large, a few by over half. A weak moment can be several times too large, and even a large one may not be real.", "The moment on Ce is the spin alone, without the orbital moment, which opposes the spin and is usually larger."], "caution": "Some of these results are doubtful; see the notes after them.", "structure": {"origin_choice": 2, "cell": {"a": 3.875, "c": 7.614}, "sites": [["Ce", "2c", 0.25, 0.25, 0.3144], ["Co", "2a", 0.75, 0.25, 0], ["P", "2c", 0.25, 0.25, 0.8515], ["H", "2b", 0.75, 0.25, 0.5]], "relaxed_in": "r²SCAN", "starting_structure": "a calculated one from the Alexandria database"}, "values": {"magnetic_order": "ferrimagnetic", "kind_of_order_is_decided_in_this_method": false, "net_moment_μB_per_formula_unit": 0.13, "magnetisation_T": 0.026, "site_moments_μB": {"Ce": -0.73, "Co": [1.04, 0.95], "P": 0.03}, "spin_polarisation_at_fermi_level_percent": -29, "list_of_orders": [{"order": "spins opposed in none of the Co–Co pairs at 2.75 Å, all at 7.40 Å, half of the Ce–Ce pairs at 3.89 Å and all of the Ce–Co pairs at 3.03 Å (0.5 μB on Ce)", "energy_meV_per_magnetic_atom": -3.6}, {"order": "the ground state's order (spins opposed in none of the Co–Co pairs at 2.75 Å, none at 7.40 Å, none of the Ce–Ce pairs at 3.89 Å and all of the Ce–Co pairs at 3.03 Å)", "energy_meV_per_magnetic_atom": -2.8}, {"order": "spins opposed in none of the Co–Co pairs at 2.75 Å, none at 7.40 Å, half of the Ce–Ce pairs at 3.89 Å and half of the Ce–Co pairs at 3.03 Å (0.5 μB on Ce)", "energy_meV_per_magnetic_atom": -0.2}, {"order": "parallel spins (0.5 μB on Ce and 1.2 μB on Co)", "energy_meV_per_magnetic_atom": 0}, {"order": "spins opposed in all of the Co–Co pairs at 2.75 Å, all at 7.40 Å, none of the Ce–Ce pairs at 3.89 Å and half of the Ce–Co pairs at 3.03 Å (0.6 μB on Co)", "energy_meV_per_magnetic_atom": 98}]}, "ground_state": {"method": "r²SCAN", "program": "dft", "energy_above_hull_meV_per_atom": 0}, "notes_on_the_results": {"notes": ["Another order lies about as low in the rougher runs, and the net moment is small, so the kind of order isn't decided.", "By their coarse meshes of k-points, the list's energies can be several meV off.", "The polarisation is averaged over about 0.1 eV, and is negative since it favours the minority spin.", "Spins are parallel out to 2.74 Å, and opposed in all of the Ce–Co pairs at 3.08 Å and in none of the Ce–Ce pairs at 3.87 Å.", "This is the lowest state found from 12 collinear starts. The list's distances and energies, per Ce or Co atom, are from rougher runs with fewer k-points, on the structure relaxed from parallel spins. With the two compared states relaxed and with the full k-points, this state lies 7.8 meV per Ce or Co atom below parallel spins. The order that is lowest in the list ends 4.0 meV per Ce or Co atom above this one. The list leaves out further states, from +34 up."]}}